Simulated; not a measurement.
{"title": "Selective deposition: Hf(NMe₂)₄ [tetrakis(dimethylamido)hafnium] on a layer of the inhibitor triazole [1,2,4-triazole] on bare Ru(0001)", "layer": {"each_molecule_binds_by": "triazole → C₂H₃N₃*", "molecules_in_the_full_cell": 6, "molecules_per_nm2": 3.8, "note": "The layer is taken as given here, whether or not it would form and last at a process's temperature."}, "notation": "A star marks what is bound to the surface, and an inhibitor's group is written as its formula in square brackets.", "series": [{"series": "Selective deposition: Hf(NMe₂)₄ [tetrakis(dimethylamido)hafnium] on a layer of triazole [1,2,4-triazole] on each surface", "what_changes": "the surface"}, {"series": "Selective deposition: each precursor on a layer of triazole [1,2,4-triazole] on bare Ru(0001)", "what_changes": "the precursor"}, {"series": "Selective deposition: Hf(NMe₂)₄ [tetrakis(dimethylamido)hafnium] on a layer of each inhibitor on bare Ru(0001)", "what_changes": "the inhibitor"}], "method": {"slab": "The slab was cut from the bulk crystal, with 4 atomic layers. The lowest 2 are held at the bulk's places. Its pattern was then repeated in a wider cell. Learned potentials proposed the layer's packing. For this record DFT relaxed all but the 50 held atoms of the slab's 148 (Ru₁₀₀C₁₂H₁₈N₁₈), in a periodic cell of 13.49 by 13.49 Å at 120° (1.57 nm²) that is 30 Å high. Those atoms and that height are the full layer's.", "dft": "Plane-wave PAW DFT, with a cutoff of 510 eV (around which the plane waves fade out), a 2×2 mesh of k-points shifted from Γ by 0.5 and 0.5 of a step, Gaussian smearing of 0.2 eV and a dipole correction. Each gas is one molecule in a box, at the same cutoff. Structures were converged on r²SCAN+rVV10's own forces, to 0.05 eV/Å, or at worst 0.1, unless a doubt says otherwise, by our optimiser, in which a learned potential only chooses the next point. Each energy is then a single point with a search for lower electronic states, magnetic ones included. The values in optB88-vdW and rev-vdW-DF2 are such single points on r²SCAN+rVV10's structures, and not those methods' own minima or saddles.", "search": "The structures were proposed by the potential PET-MAD (PET-MAD-S 1.6, learned from r²SCAN without spin), with D3(BJ) added. For binding, the whole precursor was dropped on the layer from up to 30 starts, and the lowest were briefly annealed with the layer. A reaction's own start counts as bound too, unless the potential's way in to it has a hump that would hinder it. A lower start behind such a hump is noted, or listed as a reaction if it binds by over 1.8 eV. Each search's energies count from the lowest, in DFT, of a few forms of the layer alone, among them any lower one that it had itself made. These reactions were searched, unless a note says otherwise: the sort that is fastest on the clean face and up to two others, at the roomiest places that the layer leaves, and the likeliest of a few sorts of attack on the inhibitor. For each, the precursor was lowered into the layer from up to 30 starts, held with its bonds half made, and annealed. The lowest structures were climbed to saddles, or scanned along those bonds. Where the top was low, the precursor was also drawn back out by stages, to look for a higher point on its way in. DFT then converged the best path's top and its products, but didn't follow the path between them. A saddle has a negative curvature in DFT along the reacting bonds, and may have soft unstable motions besides. Where none was reached, the top is a structure that springs held, without the springs' energy, which can lie above or below the true saddle. Where the way in has a top too, the values are for the one whose free energy at 500 K is estimated to be higher, and each rate takes whichever is higher by its own method and temperature. A second learned potential also annealed some of the best structures, and its structure is used where DFT found that clearly lower. A lower pose or path, or another reaction altogether, may exist.", "warnings": "The optimiser's points go through the program's interface for dynamics, which can warn of a trajectory's energy whenever the search jumps to an unrelated structure. A real change of electronic state at a given structure shows against its single point, and is then listed as a doubt.", "states": "All of these are r²SCAN+rVV10's, unless a key names another method. An atom's number is its place in the cell, and a bonded neighbour is any atom within about 1.3 times the sum of the covalent radii, which at a saddle can be a mere contact. Energies count from the surface before the step, with any arriving gas far away. The dipole is the whole cell's, and is positive where its positive end is on top. The room above a site is the mean distance to the inhibitors' nearest heavy atom from points 1.5, 3 and 4.5 Å above it, each counted up to 6 Å. Positions are those of the precursor and the atoms that hold it, with the vacuum along +z.", "rates": "Rates are by transition-state theory, from each named method's energies on r²SCAN+rVV10's structures, with a value for each temperature. The spread is the range of the methods' logarithms. rev-vdW-DF2 and optB88-vdW are close kin, so their agreement shows little. Gases are ideal, with their translation, rigid rotation, symmetry number and spin. Estimated vibrations come from a rule of ours, which turns a gas's rigid motions into soft vibrations and is fitted to calculated ones, so their prefactors are only typical ones. On 919 calculated states, most of them outside that fit, it misses the free energy's thermal part by 12% on average (about 13-fold in a rate at 280 °C), and by far more with bulky ligands, so it's shifted to match a like calculated state where there is one. For a bulky precursor that is bonded or reacting on an insulator's layer, that shift instead comes from fits of ours to how tightly its structure is held, made on about 4,000 calculated states. With each face left out in turn, they miss those states' thermal part by 5% on average (about threefold in a rate at 250 °C). They're less sure in the most crowded states, and at a top that is no saddle. On a conductor's layer the same fits are used, and are less sure, since they were made on insulators. They're corrected there by half of their mean miss on the clean face, for that precursor or else for others. Every site is taken to cover 0.2 nm², to match the calculated one, to ignore its neighbours and to trap each molecule that strikes it while it's empty. Desorption follows from that by detailed balance. “At once” marks a constant over kT/h, about 10¹³ s⁻¹, where this theory fails and no spread is given. A reaction's rate is how fast an unreacted site is converted for good, if that were its only reaction. A product can fall back until its by-product leaves, or until a further step uses it up, which is assumed to take a second. Only the time that a site spends unreacted is counted, unless a reaction's note says otherwise, so a rate can exceed that step's. An H atom that splits off an arriving molecule on a metal is assumed not to return. The rate includes the wait for a molecule, so it can't exceed the collisions, and methods that all reach that limit may still differ on the barrier. Tunnelling, other conformers and a weakly bound molecule's free gliding are left out, so the spread isn't the whole error. These are single steps on an ideal face, and not rates of growth. An unbonded top on the way in has a loose molecule's estimate, plus 0.14 eV at 500 K, which is the mean excess of six such tops' own vibrations on oxides."}, "known_errors": ["This method's transition states missed our check against measurements: r²SCAN+rVV10 put 18 of 19, mostly of small molecules on silicon and metals, lower against the gas than experiments do, and was off by 0.38 eV on average (76% of their mean size, or 3.7 decades in a rate at 250 °C), and rev-vdW-DF2 by 0.30 eV (59%). A second check judged r²SCAN+rVV10's mean errors by pass marks that we fixed beforehand. Its measurements are mostly of small molecules, and its desorptions mostly of weakly bound ones, near 200 K. The 55 free-energy barriers to desorption from metals were 22% off, mostly too high, which passes, but is no better than guessing one value for all (rev-vdW-DF2 was 30% off, mostly too low, and misses). Without Au and Ag r²SCAN+rVV10's error is 32%, which would miss. The 31 on bare oxides and graphite were 18% off, which passes (rev-vdW-DF2 was 29% off, and misses). The 20 prefactors of desorption were 1.5 decades off, mostly too high, which only just passes, but is no better than guessing one value for all. The 16 free-energy barriers to a first reaction on metals were 26% off, mostly too low, which misses (rev-vdW-DF2 was 26% off, mostly too low, and misses). The 14 free-energy barriers to a layer's decomposition on metals were 51% off, mostly too high, which misses, and is no better than guessing one value for all (rev-vdW-DF2 was 50% off, and misses). The worst was four times too high, in a perfect layer that left its fragments no free site, and 3 more layers gave no value. The 10 chances that a precursor reacts at a collision were 4.2 decades off, too high in 8, which misses, and is no better than guessing one value for all (rev-vdW-DF2 was 4.0 decades off, too high in 8, and misses). About half of those references are our estimates from the dose that saturates a face, whereas the calculation is for its best site. The 12 chances that H₂ or CH₄ reacts at a collision with a metal were 1.6 decades off, too high in 12, which passes (rev-vdW-DF2 was 1.0 decades off, too high in 10, and passes). The 43 full layers' densities were 27% off, which misses. On metals the outcome was right for 42 of 43 molecules that react on heating, and 18 of 27 that leave whole, which misses. Another 5 of its slowest cases hadn't ended. No rate was checked for a precursor of Mo, Ru or Hf, on a native oxide, or for any precursor on a layer.", "The layer is one packing in a small periodic cell, on an ideal slab, and a missing molecule repeats in every cell. A real layer has a range of gaps, and boundaries and dirt, and can spread aside to make room. A co-reactant can also change it, as by hydrolysing a silane's remaining ligands. So these numbers don't say whether a real film grows. No barrier in a layer has been checked against a measurement.", "Forty cases on layers were searched again, from another seed and with twice the effort. In r²SCAN+rVV10, 76 bound states moved by 0.06 eV on average (5% of the binding), and three were lower by 0.2 to 0.9 eV. 126 reactions' tops moved by 0.15 eV (13% of their mean distance from the gas's level): 12 were lower by 0.2 to 1.3 eV, and 14 higher by 0.2 to 1.0. So the fastest rate at 250 °C moved over a hundredfold on 17 of 75 faces. Both searches share their potentials and their rules for sites, and can miss the same path.", "Outside the rates, energies are electronic ones, extrapolated to no smearing, with no zero-point, thermal or entropy terms and no spin–orbit coupling. They hold for this slab and coverage, and the slab's size wasn't varied for this case.", "These are calculated steps on ideal slabs, and no forecast of whether or where a film grows, even where the methods agree. A rule that we built on such steps called 22 of 50 published cases of selective deposition rightly (44%), where always saying “no selectivity” gets 25."], "on_the_full_layer": {"the_layer_alone": {"room_above_the_roomiest_site_Å": 2.5, "work_function_eV": 3.03, "dipole_e_Å": 1.81}, "binding": {"value": {"quantity": "adsorption energy of the whole precursor, which is negative where it binds", "eV": {"r²SCAN+rVV10": -0.94, "optB88-vdW": -1.04, "rev-vdW-DF2": -0.76}, "agreement": "The slab's 3 methods with dispersion agree on the sign, and span 0.28 eV, or 30% of r²SCAN+rVV10's value."}, "held_by": "no bond or hydrogen bond, going by distances", "shortest_distances_Å": {"its Hf to an inhibitor's H": 3.05}, "height_of_its_Hf_above_the_undisturbed_layer's_highest_heavy_atom_Å": 3.9, "bader_charge_of_the_bound_molecule_e": 0.02}, "reactions": [{"sort": "scission of one of its C–H bonds", "equation": "Hf(NMe₂)₄ → C₈H₂₃HfN₄* + H*, by C–H scission", "outcome": "DFT converged a saddle, which in the learned potential leads from the whole precursor to the products. On the way in between the inhibitors, the potential found no hump that lay above both its own top of the reaction and a level 1.1 eV under the gas.", "values": [{"quantity": "energy of the saddle, from the layer and the gas apart", "eV": {"r²SCAN+rVV10": -0.61, "optB88-vdW": -0.38, "rev-vdW-DF2": -0.13}, "agreement": "The slab's 3 methods with dispersion agree on the sign, and span 0.48 eV, or 79% of r²SCAN+rVV10's value."}, {"quantity": "barrier, from the bound precursor to the saddle", "eV": {"r²SCAN+rVV10": 0.33, "optB88-vdW": 0.66, "rev-vdW-DF2": 0.63}, "agreement": "The slab's 3 methods with dispersion span 0.33 eV, or 100% of r²SCAN+rVV10's value."}, {"quantity": "that top less the same reaction's on the clean face, each from its own reactants apart, in its own cell and at its own best site, which needn't be the same one", "eV": {"r²SCAN+rVV10": 2.96, "optB88-vdW": 2.34, "rev-vdW-DF2": 2.71}, "agreement": "The slab's 3 methods with dispersion agree on the sign, and span 0.62 eV, or 21% of r²SCAN+rVV10's value."}, {"quantity": "reaction energy with all the products on the surface, from the layer and the gas apart", "eV": {"r²SCAN+rVV10": -0.82, "optB88-vdW": -0.6, "rev-vdW-DF2": -0.32}, "agreement": "The slab's 3 methods with dispersion agree on the sign, and span 0.50 eV, or 61% of r²SCAN+rVV10's value."}], "states": [{"state": "the reaction's top", "energy_eV": -0.61, "lengths_Å": {"C152–H156": 1.59, "H156–Ru99": 1.81, "C152–Ru99": 2.61}, "height_of_its_Hf_above_the_undisturbed_layer's_highest_heavy_atom_Å": 1.7, "bonded_neighbours_Å": {"Ru99": "H156 1.81, 9 Ru at 2.56 to 2.77", "C152": "H157 1.09, H158 1.09, N151 1.34", "H156": "Ru99 1.81, Ru78 1.95"}, "bader_charges_e": {"Ru99": 0.07, "C152": 0.48, "H156": -0.15}, "work_function_eV": 3.14, "dipole_e_Å": 1.71}, {"state": "the products on the surface", "energy_eV": -0.82, "lengths_Å": {"C152–H156": 2.31, "H156–Ru99": 1.86, "C152–Ru99": 2.78}, "height_of_its_Hf_above_the_undisturbed_layer's_highest_heavy_atom_Å": 1.7, "bonded_neighbours_Å": {"Ru99": "H156 1.86, 9 Ru at 2.56 to 2.80", "C152": "H157 1.09, H158 1.09, N151 1.29", "H156": "Ru78 1.82, Ru79 1.84, Ru99 1.86"}, "bader_charges_e": {"Ru99": 0.07, "C152": 0.62, "H156": -0.26}, "work_function_eV": 2.94, "dipole_e_Å": 1.89}], "positions_Å": {"the reaction's top": "Ru78 -0.01 12.56 12.40; Ru99 -1.33 10.19 12.32; C133 -5.22 10.59 14.97; N137 -4.16 10.01 14.56; Hf149 -3.37 9.77 16.72; C150 -0.92 11.98 16.67; N151 -1.66 10.99 15.89; C152 -0.96 10.43 14.89; H153 0.00 12.26 16.16; H154 -1.52 12.88 16.82; H155 -0.67 11.57 17.66; H156 -0.98 11.40 13.62; H157 -1.39 9.51 14.49; H158 0.13 10.46 14.93; C159 -2.24 8.93 19.38; N160 -1.85 9.17 18.00; C161 -0.43 8.97 17.88; H162 -1.72 9.62 20.06; H163 -3.32 9.06 19.52; H164 -1.99 7.91 19.71; H165 -0.08 9.22 16.88; H166 -0.15 7.92 18.08; H167 0.13 9.58 18.60; C168 -3.45 11.91 18.94; N169 -4.26 11.13 18.01; C170 -5.65 11.33 18.35; H171 -2.39 11.71 18.80; H172 -3.71 11.67 19.98; H173 -3.62 12.99 18.81; H174 -6.32 10.70 17.76; H175 -5.84 11.08 19.41; H176 -5.96 12.38 18.22; C177 -3.96 6.86 17.88; N178 -4.44 7.98 17.11; C179 -5.89 8.03 17.17; H180 -2.88 6.78 17.83; H181 -4.25 6.93 18.95; H182 -4.39 5.90 17.53; H183 -6.31 8.72 16.44; H184 -6.35 7.05 16.96; H185 -6.25 8.32 18.18"}}, {"sort": "scission of its Hf–NMe₂ bond", "equation": "Hf(NMe₂)₄ → Hf(NMe₂)₃* + NMe₂*", "outcome": "DFT converged a saddle.", "doubts": ["Some of these results are doubtful; see the notes after them."], "values": [{"quantity": "energy of the saddle, from the layer and the gas apart", "eV": {"r²SCAN+rVV10": 0.11, "optB88-vdW": 0.44, "rev-vdW-DF2": 0.69}, "agreement": "The slab's 3 methods with dispersion agree on the sign, and span 0.58 eV, or 527% of r²SCAN+rVV10's value."}, {"quantity": "barrier, from the bound precursor to the saddle", "eV": {"r²SCAN+rVV10": 1.05, "optB88-vdW": 1.48, "rev-vdW-DF2": 1.45}, "agreement": "The slab's 3 methods with dispersion span 0.43 eV, or 41% of r²SCAN+rVV10's value."}, {"quantity": "that top less the same reaction's on the clean face, each from its own reactants apart, in its own cell and at its own best site, which needn't be the same one", "eV": {"r²SCAN+rVV10": 3.3, "optB88-vdW": 3.0, "rev-vdW-DF2": 3.25}, "agreement": "The slab's 3 methods with dispersion agree on the sign, and span 0.30 eV, or 9% of r²SCAN+rVV10's value."}, {"quantity": "reaction energy with all the products on the surface, from the layer and the gas apart", "eV": {"r²SCAN+rVV10": -0.17, "optB88-vdW": 0.18, "rev-vdW-DF2": 0.41}, "agreement": "The slab's 3 methods with dispersion disagree on the sign, and span 0.58 eV, or 341% of r²SCAN+rVV10's value."}], "states": [{"state": "the reaction's top", "energy_eV": 0.11, "lengths_Å": {"Hf149–N160": 3.51, "Hf149–Ru99": 4.28, "N160–Ru99": 2.2}, "height_of_its_Hf_above_the_undisturbed_layer's_highest_heavy_atom_Å": 1.2, "bonded_neighbours_Å": {"Ru99": "N160 2.20, 9 Ru at 2.58 to 2.79", "Hf149": "N178 2.04, N151 2.08, N169 2.11, N137 2.26, N128 2.40", "N160": "C161 1.43, C159 1.48, Ru99 2.20"}, "bader_charges_e": {"Ru99": 0.2, "Hf149": 2.48, "N160": -1.1}, "work_function_eV": 3.04, "dipole_e_Å": 1.8}, {"state": "the products on the surface", "energy_eV": -0.17, "lengths_Å": {"Hf149–N160": 4.12, "Hf149–Ru99": 4.44, "N160–Ru99": 2.29}, "height_of_its_Hf_above_the_undisturbed_layer's_highest_heavy_atom_Å": 1.3, "bonded_neighbours_Å": {"Ru99": "N160 2.29, 9 Ru at 2.55 to 2.79", "Hf149": "N178 2.04, N151 2.07, N169 2.10, N137 2.26, N128 2.40", "N160": "C161 1.45, C159 1.46, Ru98 2.18, Ru99 2.29"}, "bader_charges_e": {"Ru99": 0.15, "Hf149": 2.47, "N160": -1.06}, "work_function_eV": 2.96, "dipole_e_Å": 1.86}], "notes_on_the_results": {"doubts": ["Its saddle wasn't followed down to the reactants and the products.", "The search moved inhibitors by up to 2.0 Å across the face, and the energies include that. No barrier to those moves was calculated, so the layer may block more than this shows."]}}, {"sort": "an attack at the inhibitor's own N–H", "equation": "[C₂H₂N₃]H* + Hf(NMe₂)₄ → [C₂H₂N₃]Hf(NMe₂)₃* + HNMe₂"}], "rates": {"celsius": [150, 250, 350], "gas_pressure_Pa": 10, "log10_collisions_with_a_site_per_second": [4.1, 4.1, 4.0], "the_whole_molecule": {"vibrations": "estimated", "entropy_of_adsorption_J_per_mol_K_at_250_C_and_1_bar": -215, "desorption": {"log10_prefactor_per_second_at_250_C": 19.1, "arrhenius_activation_energy_eV_at_250_C": {"r²SCAN+rVV10": 0.82, "rev-vdW-DF2": 0.64, "optB88-vdW": 0.93}, "log10_rate_constant_per_second": {"r²SCAN+rVV10": [9.2, 11.1, 12.4], "rev-vdW-DF2": [11.4, 12.9, "at once"], "optB88-vdW": [8.0, 10.1, 11.6], "spread": [3.4, 2.8, null]}}, "log10_share_of_sites_taken_if_it_did_not_react": {"r²SCAN+rVV10": [-5.1, -7.1, -8.4], "rev-vdW-DF2": [-7.3, -8.8, -9.8], "optB88-vdW": [-3.9, -6.1, -7.5], "spread": [3.4, 2.7, 2.3]}}, "reactions": [{"equation": "Hf(NMe₂)₄ → C₈H₂₃HfN₄* + H*, by C–H scission", "note": "By r²SCAN+rVV10 at 150 °C its H could return within a second, so its rate holds only if that H is carried off.", "vibrations": "estimated", "over_its_transition_state_from_the_bound_molecule": {"log10_prefactor_per_second_at_250_C": 8.7, "arrhenius_activation_energy_eV_at_250_C": {"r²SCAN+rVV10": 0.14, "rev-vdW-DF2": 0.44, "optB88-vdW": 0.48}, "log10_rate_constant_per_second": {"r²SCAN+rVV10": [7.0, 7.3, 7.5], "rev-vdW-DF2": [3.4, 4.4, 5.1], "optB88-vdW": [3.0, 4.1, 4.8], "spread": [4.0, 3.2, 2.7]}}, "log10_reverse_rate_constant_per_second": {"r²SCAN+rVV10": [9.9, 10.5, 10.9], "rev-vdW-DF2": [10.1, 10.6, 11.0], "optB88-vdW": [9.9, 10.4, 10.8], "spread": [0.2, 0.2, 0.2]}, "log10_chance_that_a_colliding_molecule_reacts_before_it_leaves": {"r²SCAN+rVV10": [-2.3, -3.9, -4.9], "rev-vdW-DF2": [-8.0, -8.5, -8.8], "optB88-vdW": [-5.0, -6.1, -6.7], "spread": [5.7, 4.6, 3.9]}, "log10_rate_per_site_per_second_if_it_were_the_only_reaction": {"r²SCAN+rVV10": [1.8, 0.2, -0.9], "rev-vdW-DF2": [-3.9, -4.4, -4.8], "optB88-vdW": [-0.9, -2.0, -2.7], "spread": [5.7, 4.6, 3.9]}}, {"equation": "Hf(NMe₂)₄ → Hf(NMe₂)₃* + NMe₂*", "note": "By r²SCAN+rVV10 at 150 °C its product mostly falls back, so its rate rests on the assumed further step, and would be higher if that is quicker.", "vibrations": "estimated", "over_its_transition_state_from_the_bound_molecule": {"log10_prefactor_per_second_at_250_C": 7.5, "log10_rate_constant_per_second": {"r²SCAN+rVV10": [-3.6, -1.5, 0.0], "rev-vdW-DF2": [-8.4, -5.4, -3.3], "optB88-vdW": [-8.8, -5.7, -3.6], "spread": [5.2, 4.2, 3.6]}}, "log10_rate_per_site_per_second_if_it_were_the_only_reaction": {"r²SCAN+rVV10": [-17.8, -18.3, -18.7], "rev-vdW-DF2": [-24.7, -23.9, -23.4], "optB88-vdW": [-22.0, -21.7, -21.5], "spread": [6.9, 5.6, 4.7]}}, {"equation": "[C₂H₂N₃]H* + Hf(NMe₂)₄ → [C₂H₂N₃]Hf(NMe₂)₃* + HNMe₂, where the inhibitor's group is in square brackets", "vibrations": "estimated", "over_its_transition_state_from_the_bound_molecule": {"log10_prefactor_per_second_at_250_C": 8.5, "log10_rate_constant_per_second": {"r²SCAN+rVV10": [-0.9, 0.9, 2.1], "rev-vdW-DF2": [-3.6, -1.3, 0.3], "optB88-vdW": [-2.7, -0.6, 0.9], "spread": [2.7, 2.2, 1.8]}}, "log10_rate_per_site_per_second_if_it_were_the_only_reaction": {"r²SCAN+rVV10": [-6.0, -6.4, -6.6], "rev-vdW-DF2": [-11.9, -11.2, -10.7], "optB88-vdW": [-6.7, -7.0, -7.2], "spread": [5.9, 4.8, 4.1]}}]}}, "on_the_layer_with_one_molecule_missing": {"the_layer_alone": {"room_above_the_roomiest_site_Å": 2.9, "work_function_eV": 3.19, "dipole_e_Å": 1.68}, "binding": {"value": {"quantity": "adsorption energy of the whole precursor, which is negative where it binds", "eV": {"r²SCAN+rVV10": -1.06, "optB88-vdW": -1.15, "rev-vdW-DF2": -0.8}, "agreement": "The slab's 3 methods with dispersion agree on the sign, and span 0.35 eV, or 33% of r²SCAN+rVV10's value."}, "held_by": "no bond or hydrogen bond, going by distances", "shortest_distances_Å": {"its H to the face's Ru": 2.79}, "height_of_its_Hf_above_the_undisturbed_layer's_highest_heavy_atom_Å": 3.0, "bader_charge_of_the_bound_molecule_e": -0.01, "notes_on_the_results": {"doubts": ["The whole precursor binds more strongly once it has entered between the inhibitors, which is listed as a reaction."]}}, "reactions": [{"sort": "scission of one of its C–H bonds", "equation": "Hf(NMe₂)₄ → C₈H₂₃HfN₄* + H*, by C–H scission", "outcome": "DFT converged a saddle. On the way in between the inhibitors, the potential found no hump that lay above both its own top of the reaction and a level 1.1 eV under the gas.", "doubts": ["Some of these results are doubtful; see the notes after them."], "values": [{"quantity": "energy of the saddle, from the layer and the gas apart", "eV": {"r²SCAN+rVV10": -0.62, "optB88-vdW": -0.34, "rev-vdW-DF2": -0.26}, "agreement": "The slab's 3 methods with dispersion agree on the sign, and span 0.36 eV, or 58% of r²SCAN+rVV10's value."}, {"quantity": "barrier, from the bound precursor to the saddle", "eV": {"r²SCAN+rVV10": 0.43, "optB88-vdW": 0.81, "rev-vdW-DF2": 0.54}, "agreement": "The slab's 3 methods with dispersion span 0.38 eV, or 88% of r²SCAN+rVV10's value."}, {"quantity": "that top less the same reaction's on the clean face, each from its own reactants apart, in its own cell and at its own best site, which needn't be the same one", "eV": {"r²SCAN+rVV10": 2.95, "optB88-vdW": 2.39, "rev-vdW-DF2": 2.58}, "agreement": "The slab's 3 methods with dispersion agree on the sign, and span 0.56 eV, or 19% of r²SCAN+rVV10's value."}, {"quantity": "reaction energy with all the products on the surface, from the layer and the gas apart", "eV": {"r²SCAN+rVV10": -1.78, "optB88-vdW": -1.24, "rev-vdW-DF2": -1.18}, "agreement": "The slab's 3 methods with dispersion agree on the sign, and span 0.60 eV, or 34% of r²SCAN+rVV10's value."}], "states": [{"state": "the reaction's top", "energy_eV": -0.62, "lengths_Å": {"C144–H148": 1.58, "H148–Ru84": 1.72, "C144–Ru84": 2.37}, "height_of_its_Hf_above_the_undisturbed_layer's_highest_heavy_atom_Å": 2.4, "bonded_neighbours_Å": {"Ru84": "H148 1.72, C144 2.37, 9 Ru at 2.59 to 2.79", "C144": "H149 1.10, H150 1.10, N143 1.41, Ru84 2.37, Hf141 2.78", "H148": "Ru84 1.72"}, "bader_charges_e": {"Ru84": 0.09, "C144": 0.23, "H148": -0.08}, "work_function_eV": 2.95, "dipole_e_Å": 1.88}, {"state": "the products on the surface", "energy_eV": -1.78, "lengths_Å": {"C144–H148": 3.28, "H148–Ru84": 1.9, "C144–Ru84": 2.58}, "height_of_its_Hf_above_the_undisturbed_layer's_highest_heavy_atom_Å": 1.3, "bonded_neighbours_Å": {"Ru84": "H148 1.90, 9 Ru at 2.58 to 2.76", "C144": "H150 1.10, H149 1.12, N143 1.47, Ru89 2.16", "H148": "Ru80 1.84, Ru79 1.88, Ru84 1.90"}, "bader_charges_e": {"Ru84": 0.12, "C144": 0.07, "H148": -0.28}, "work_function_eV": 2.95, "dipole_e_Å": 1.88}], "notes_on_the_results": {"doubts": ["Its saddle wasn't followed down to the reactants and the products."]}}, {"sort": "scission of its Hf–NMe₂ bond", "equation": "Hf(NMe₂)₄ → Hf(NMe₂)₃* + NMe₂*"}, {"sort": "an attack at the inhibitor's own N–H", "equation": "[C₂H₂N₃]H* + Hf(NMe₂)₄ → [C₂H₂N₃]Hf(NMe₂)₃* + HNMe₂"}, {"sort": "the whole precursor's entry between the inhibitors, to bind there", "equation": "Hf(NMe₂)₄ → Hf(NMe₂)₄*, between the inhibitors"}], "rates": {"celsius": [150, 250, 350], "gas_pressure_Pa": 10, "log10_collisions_with_a_site_per_second": [4.1, 4.1, 4.0], "the_whole_molecule": {"vibrations": "estimated", "entropy_of_adsorption_J_per_mol_K_at_250_C_and_1_bar": -215, "desorption": {"log10_prefactor_per_second_at_250_C": 19.1, "arrhenius_activation_energy_eV_at_250_C": {"r²SCAN+rVV10": 0.94, "rev-vdW-DF2": 0.69, "optB88-vdW": 1.04}, "log10_rate_constant_per_second": {"r²SCAN+rVV10": [7.8, 10.0, 11.4], "rev-vdW-DF2": [10.9, 12.5, "at once"], "optB88-vdW": [6.7, 9.1, 10.7], "spread": [4.2, 3.4, null]}}, "log10_share_of_sites_taken_if_it_did_not_react": {"r²SCAN+rVV10": [-3.7, -5.9, -7.4], "rev-vdW-DF2": [-6.7, -8.4, -9.5], "optB88-vdW": [-2.6, -5.0, -6.6], "spread": [4.1, 3.4, 2.9]}}, "reactions": [{"equation": "Hf(NMe₂)₄ → C₈H₂₃HfN₄* + H*, by C–H scission", "note": "By r²SCAN+rVV10 at 150 °C its H could return within a second, so its rate holds only if that H is carried off.", "vibrations": "estimated", "over_its_transition_state_from_the_bound_molecule": {"log10_prefactor_per_second_at_250_C": 11.7, "log10_rate_constant_per_second": {"r²SCAN+rVV10": [8.7, 9.2, 9.6], "rev-vdW-DF2": [7.4, 8.2, 8.8], "optB88-vdW": [4.1, 5.6, 6.6], "spread": [4.6, 3.6, 3.0]}}, "log10_rate_per_site_per_second_if_it_were_the_only_reaction": {"r²SCAN+rVV10": [4.1, 3.3, 2.2], "rev-vdW-DF2": [0.6, -0.2, -0.7], "optB88-vdW": [1.6, 0.6, -0.1], "spread": [3.5, 3.5, 2.9]}}, {"equation": "Hf(NMe₂)₄ → Hf(NMe₂)₃* + NMe₂*"}, {"equation": "[C₂H₂N₃]H* + Hf(NMe₂)₄ → [C₂H₂N₃]Hf(NMe₂)₃* + HNMe₂, where the inhibitor's group is in square brackets", "vibrations": "estimated", "over_its_transition_state_from_the_bound_molecule": {"log10_prefactor_per_second_at_250_C": 7.2, "arrhenius_activation_energy_eV_at_250_C": {"optB88-vdW": 0.06}, "log10_rate_constant_per_second": {"r²SCAN+rVV10": [12.2, 11.4, 10.8], "rev-vdW-DF2": [7.6, 7.5, 7.5], "optB88-vdW": [6.5, 6.7, 6.8], "spread": [5.7, 4.7, 4.0]}}, "log10_reverse_rate_constant_per_second": {"r²SCAN+rVV10": [8.1, 9.4, 10.1], "rev-vdW-DF2": [9.0, 9.9, 10.5], "optB88-vdW": [8.6, 9.6, 10.2], "spread": [0.9, 0.5, 0.4]}, "log10_chance_that_a_colliding_molecule_reacts_before_it_leaves": {"r²SCAN+rVV10": [0.0, 0.0, -0.8], "rev-vdW-DF2": [-3.2, -4.9, -6.0], "optB88-vdW": [-0.4, -2.4, -3.9], "spread": [3.2, 4.9, 5.2]}, "log10_rate_per_site_per_second_if_it_were_the_only_reaction": {"r²SCAN+rVV10": [4.1, 4.1, 3.3], "rev-vdW-DF2": [0.9, -0.8, -2.0], "optB88-vdW": [3.7, 1.7, 0.1], "spread": [3.2, 4.9, 5.3]}}, {"equation": "Hf(NMe₂)₄ → Hf(NMe₂)₄*, between the inhibitors"}]}}, "run_times": ["annealing of the layer with the learned potential PET-MAD and D3(BJ), 2 runs (140 to 148 atoms): 296 to 471 s each on 16 vCPUs (AMD EPYC, Intel Xeon).", "search for the precursor's poses on the layer with the learned potential PET-MAD and D3(BJ), 2 runs (177 to 185 atoms): 1,162 to 1,221 s each on 16 vCPUs (AMD EPYC).", "search for the precursor's reaction in the layer with the learned potential PET-MAD and D3(BJ), 6 runs (177 to 185 atoms): 3,344 to 7,417 s each on 16 vCPUs (AMD EPYC, Intel Xeon).", "r²SCAN+rVV10 relaxation of a molecule in the DFT code, with the learned potential PET-MAD choosing the steps (37 atoms): 169 s on 16 vCPUs (AMD EPYC).", "r²SCAN+rVV10 single point of a molecule in the DFT code, with a search for lower electronic states (37 atoms): 47 s on 16 vCPUs (AMD EPYC).", "r²SCAN+rVV10 relaxation, with the learned potential PET-MAD choosing the steps, 22 runs (140 to 185 atoms): 155 to 1,194 s each on 16 vCPUs (AMD EPYC, Intel Xeon).", "anneals by molecular dynamics, and relaxations with a learned potential, and not DFT, 12 runs (177 to 185 atoms): 93 to 254 s each on one shared H100.", "r²SCAN+rVV10 single point, with a search for lower electronic states, 21 runs (140 to 185 atoms): 1,677 to 6,883 s each on 16 vCPUs (AMD EPYC, Intel Xeon).", "r²SCAN+rVV10 search for a saddle in the DFT code, with the learned potential PET-MAD choosing the steps, 11 runs (177 to 185 atoms): 405 to 3,388 s each on 16 vCPUs (AMD EPYC, Intel Xeon).", "r²SCAN+rVV10 relaxation of a molecule in the DFT code, with the learned potential PET-MAD choosing the steps (10 atoms): 28 s on 8 vCPUs (AMD EPYC).", "r²SCAN+rVV10 single point of a molecule in the DFT code, with a search for lower electronic states (10 atoms): 24 s on 8 vCPUs (AMD EPYC).", "rev-vdW-DF2 single point, with a search for lower electronic states, 21 runs (140 to 185 atoms): 788 to 3,472 s each on 16 vCPUs (AMD EPYC, Intel Xeon).", "optB88-vdW single point, with a search for lower electronic states, 21 runs (140 to 185 atoms): 831 to 7,963 s each on 16 vCPUs (AMD EPYC, Intel Xeon).", "rev-vdW-DF2 single point of a molecule in the DFT code, with a search for lower electronic states (37 atoms): 23 s on 16 vCPUs (AMD EPYC).", "optB88-vdW single point of a molecule in the DFT code, with a search for lower electronic states (37 atoms): 24 s on 16 vCPUs (AMD EPYC).", "rev-vdW-DF2 single point of a molecule in the DFT code, with a search for lower electronic states (10 atoms): 25 s on 8 vCPUs (Intel Xeon).", "optB88-vdW single point of a molecule in the DFT code, with a search for lower electronic states (10 atoms): 25 s on 8 vCPUs (Intel Xeon).", "r²SCAN+rVV10 held relaxation, with the learned potential PET-MAD choosing the steps, 2 runs (177 atoms): 416 to 519 s each on 16 vCPUs (AMD EPYC)."]}